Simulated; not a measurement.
{"formula": "Ga8Ge", "space_group": "Fmmm", "property": "surface energy and work function", "of": {"face": "(0 1 1)", "terminations": ["2 Ga (out of 3 Ga), with Ga2Ge at 1.77 Å beneath it as cut", "Ga (out of 3 Ga), with 3 Ga at 1.79 Å and Ga2Ge at 3.58 Å beneath it as cut"]}, "method": {"name": "r²SCAN on a slab", "program": "dft"}, "notes": ["The cut shares one plane's atoms unevenly between the two sides, and a face that ends in a whole plane can have very different values.", "The cut breaks 26.5 Ga–Ga (2.67 to 2.89 Å) and 3.3 Ga–Ge (2.64 Å) bonds per nm², for the two new faces together.", "The slab's two sides differ, so its energy and stress are their means, and any pair of numbers is in the order of the terminations.", "The slab is bare and stoichiometric. A learned potential (PET-OMat) chose its cut and starting positions, from which r²SCAN relaxed it, with its middle held."], "caution": "Some of these results are doubtful; see the notes after them.", "structure": {"cell": {"a": 2.788, "b": 15.005, "c": 15.614}, "sites": [["Ga", "8h", 0, 0.3342, 0], ["Ga", "8i", 0, 0, 0.1691], ["Ga", "16m", 0, 0.1666, 0.3289], ["Ge", "4a", 0, 0, 0]], "relaxed_in": "r²SCAN", "starting_structure": "a calculated one from the Alexandria database", "slab": {"atoms": 27, "thickness_A": 16.2, "surface_cell": {"a": 2.79, "b": 10.83, "gamma": 90.0}}}, "values": {"mean_surface_energy_J_per_m2": null, "work_function_eV": null}, "ground_state": {"method": "r²SCAN", "program": "dft", "energy_above_hull_meV_per_atom": 136, "magnetic_order": "none"}, "notes_on_the_results": {"notes": ["More than 3.5 Å below the face, neighbouring atoms move 2.2 Å against each other as the slab relaxes, so it may no longer be a piece of this crystal. So its figures are unreliable, and none is given as a value.", "The remaining notes are on the crystal's structure and ground state.", "The crystal's relaxation began in space group C2/m with 9 atoms in the primitive cell, and ended within 0.03 Å of the higher symmetry of space group Fmmm."], "on_the_method": {"known_error": "None applies, since it gives no value."}}, "run_times": {"this_property": ["The learned potential PET-OMat, first guess at the structure, which DFT may not use (9 atoms): 7 s on 4 vCPUs (Intel Xeon).", "The learned potential PET-OMat, screening and relaxations of candidate slabs, 3 runs (at most 112 atoms): from 84 s (1 face) to 18 min (14 faces) on 16 vCPUs, summing to 21 min.", "r²SCAN relaxation in a fixed cell (18 atoms, 65 k-points, cell with vacuum, 4 steps): 69 s on 4 vCPUs (Intel Xeon 6975P-C).", "r²SCAN relaxation in a fixed cell, 5 runs (cell with vacuum): from 80 s (18 atoms, 65 k-points, 11 steps) to 5.2 min (27 atoms, 52 k-points, 15 steps) on 16 vCPUs, summing to 16 min.", "r²SCAN single point, 3 runs: from 68 s (18 atoms, 140 k-points, cell with vacuum) to 1.8 min (9 atoms, 1,440 k-points) on 4 vCPUs, summing to 4.7 min.", "r²SCAN single point, 7 runs: from 21 s (9 atoms, 1,200 k-points) to 1.7 min (36 atoms, 80 k-points, cell with vacuum) on 16 vCPUs (AMD EPYC), summing to 7.6 min.", "Together these used 12 vCPU-hours.", "These runs were for 6 cuts of its faces together."]}}